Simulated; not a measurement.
{"formula": "TaSe2", "space_group": "C2/m", "property": "Bader charges", "method": {"name": "r²SCAN+rVV10, with Bader's analysis of the density", "program": "our DFT code", "known_error": "In our tests on over 100 crystals, our DFT code's and VASP's mean charges of an element differed by 0.01 e in the median, and by about 0.3 e at most, in perchlorates, where our DFT code's match a calculation with all the electrons."}, "notes": ["Sites are numbered by element in the order of the structure's list, and are given only where an element's atoms differ by 0.05 e or more.", "A Bader charge is not an oxidation state: in a salt it's usually smaller, and in an alloy it also counts how the atoms share the space.", "Our own script averages the atoms' charges, and gives any maximum of the density on a bond between two like atoms of a non-metal or metalloid to those atoms.", "The values leave out spin–orbit coupling."], "caution": "The crystal's structure or ground state is in some doubt; see the notes after the results.", "structure": {"cell": {"a": 12.292, "b": 3.403, "c": 6.768, "beta": 110.12}, "sites": [["Ta", "4i", 0.1224, 0, 0.0529], ["Se", "4i", 0.216, 0, 0.7544], ["Se", "4i", 0.4759, 0, 0.7588]], "relaxed_in": "r²SCAN+rVV10", "starting_structure": "a calculated one from the Alexandria database"}, "values": {"mean_charges_e": {"Ta": 1.61, "Se": -0.81}, "charges_of_unlike_sites_e": {"Se1": -0.83, "Se2": -0.78}, "mean_basin_volumes_Å3": {"Ta": 13.6, "Se": 26.5}}, "ground_state": {"method": "r²SCAN+rVV10", "program": "our DFT code", "energy_above_hull_meV_per_atom": 56, "magnetic_order": "none"}, "notes_on_the_results": {"notes": ["The remaining notes are on the crystal's structure and ground state.", "The crystal lies 56 meV per atom above another structure of this formula, a measured one (COD 2310532) in space group P6_3/mmc.", "In r²SCAN+rVV10, a gap as narrow as this crystal's is often half the real one, or less."]}, "run_times": {"this_property": ["Our DFT code, r²SCAN+rVV10 single point with Bader charges (6 atoms, 288 k-points): 33 s on 4 vCPUs (Intel Xeon)."]}}